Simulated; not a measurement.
{"formula": "Ni2P5O15", "space_group": "P2/c", "property": "orbital make-up of the electronic states", "method": {"name": "r²SCAN+U (U = 2.4 eV on Ni), with Löwdin's projections of the states", "program": "our DFT code", "known_error": "In our tests on eleven compounds of Cr to Ni, VASP's U, which acts on other orbitals than our DFT code's, gave the d states 1 to 9 points more of the valence edge, in one made the lowest empty state another band's, and moved the d states' centre up by up to 0.4 eV and the anion's p down by up to 0.6 in the five where those were compared, while another choice of orbitals often changes a share by 10 to 60% of itself."}, "notes": ["Our DFT code projects the states on free atoms' orbitals, made orthogonal by Löwdin's method, and our own script averages over energy, so counts and shares are approximate.", "A shell's centre is the mean energy of the middle 80% of its filled states, over all its element's atoms, and its marks are the means around their 10% and 90% points. Its count includes its share of the bonds, so a formally empty shell has one too.", "Energies are from the Fermi level, and states are counted down to −12 eV. A shell may have gaps between its marks, so its centre is a mean and needn't be a level. Weight in a distant band can pull a mark far out, and the centre too.", "The U lowers the filled states of the shell that it acts on and raises the empty ones, so these figures depend on its size.", "Densities of states are of both spins, and are converged to about 5%, except beside narrow peaks and in dips. Those at the Fermi level are averaged over about 0.1 eV, so beside a steep edge they take in its tail.", "The rest of the states lies in shells that aren't named, such as most elements' outer s, or in no orbital, as between the atoms. Most metals' empty p shells aren't projected on, so their neighbours' counts and shares take in part of that weight.", "The remaining notes are on the crystal's structure and ground state.", "r²SCAN+U can choose the wrong magnetic order, or give one to a crystal that really has none."], "caution": "Some of these results are doubtful; see the notes after them.", "structure": {"cell": {"a": 5.211, "b": 7.986, "c": 13.278, "beta": 106.89}, "sites": [["Ni", "4g", 0.0722, 0.2017, 0.4697], ["P", "2e", 0, 0.4263, 0.25], ["P", "4g", 0.357, 0.325, 0.894], ["P", "4g", 0.4888, 0.0148, 0.1404], ["O", "2f", 0.5, 0.0951, 0.25], ["O", "4g", 0.0705, 0.3341, 0.1641], ["O", "4g", 0.1602, 0.3024, 0.9542], ["O", "4g", 0.1953, 0.0127, 0.584], ["O", "4g", 0.2477, 0.4507, 0.7985], ["O", "4g", 0.3572, 0.1216, 0.4113], ["O", "4g", 0.3618, 0.1585, 0.8259], ["O", "4g", 0.3599, 0.3685, 0.5487]], "relaxed_in": "r²SCAN+U (U = 2.4 eV on Ni)", "starting_structure": "a calculated one from the Alexandria database"}, "values": {"filled_shells": {"Ni 3d": {"electrons_per_atom": 8.0, "centre_eV": -2.75, "lower_mark_eV": -5.5, "upper_mark_eV": -0.7}, "P 3p": {"electrons_per_atom": 1.1, "centre_eV": -6.06, "lower_mark_eV": -10.5, "upper_mark_eV": -1.9}, "O 2p": {"electrons_per_atom": 5.0, "centre_eV": -3.28, "lower_mark_eV": -7.7, "upper_mark_eV": -0.7}}, "states_at_the_fermi_level_per_eV_per_atom": 0.34, "mean_states_per_eV_per_atom_in_ranges_from_the_fermi_level": {"−1.5 to 0 eV": 0.79, "−0.3 to 0 eV": 0.29, "0 to 0.3 eV": 0.16, "0 to 1.5 eV": 0.031}, "shares_at_the_fermi_level_percent": {"O 2p": 72, "Ni 3d": 26, "P 3p": 1, "the rest": 1}, "states_at_the_fermi_level_per_eV_per_atom_of_its_element": {"Ni 3d": 0.96, "P 3p": 0.014, "O 2p": 0.36}}, "ground_state": {"method": "r²SCAN+U", "program": "our DFT code", "energy_above_hull_meV_per_atom": 70, "magnetic_order": "ferromagnetic"}, "notes_on_the_results": {"notes": ["What a shell has below the lowest energy that is counted, as in the 2s bands of N, O and F, is left out, so its count can be short. That limit may run through a band here, so the marks and centres of P 3p may depend on it.", "Within 1.5 eV of the Fermi level the density of states, per eV and atom and averaged over about 0.1 eV, is highest (1.14) at −0.70 eV. It stays above half of that from −1.83 to −0.38 eV, which reaches beyond those 1.5 eV. Within 1.5 eV of the Fermi level it is lowest (0.000) at the upper end of that range.", "The remaining notes are on the crystal's structure and ground state.", "The electrons with a U may settle in several states, and this is the lowest that a search found in this cell.", "The ground state's Fermi level lies about 0.1 eV below a gap of about 3.7 eV, with 2 holes between them for every 44 atoms. A functional without exact exchange, or a high symmetry, can spread out a carrier that the real crystal traps.", "The crystal comes out as a metal with its U, which suits insulators: a U favours moments, and an order of charges or orbitals that would open a gap can be missed."]}, "run_times": {"this_property": ["Our DFT code, r²SCAN+U single point with density of states (44 atoms, 105 k-points, 702-point k-mesh for the density of states, spin-polarised): 5.7 min on 16 vCPUs (AMD EPYC)."]}}